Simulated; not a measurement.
{"formula": "Gd2O2BrCl", "space_group": "P4mm", "property": "magnetocrystalline anisotropy and orbital moments", "method": {"name": "r²SCAN with spin–orbit coupling, in the projected form, by second variation, and then self-consistently", "program": "dft", "known_error": "On insulators of Gd and Eu in our tests, the results that passed our checks missed the measured anisotropy by up to 0.4 meV for each such atom. r²SCAN has no unique form for spins that can tilt. On 60 random magnets with small cells, in the DFT code but with older PAW data and coarser k-meshes, the spin–orbit part in its multicollinear form, which we trust less, differed from the projected form's by a median of 21%, and had the other sign for 6."}, "notes": ["These values belong to the calculated collinear order, which may well not be the real one, and another order would have others.", "A half-filled f shell has next to no orbital moment, so its own anisotropy is small. In our tests on gadolinium and on compounds of it and of europium, the results that passed our checks missed the measured anisotropy by up to 0.4 meV for each such atom in insulators, in r²SCAN, and by up to 1.8 in metals, in PBEsol.", "The anisotropy is for 0 K, and includes the dipolar energy. We haven't tested the orbital moments against measurements.", "The remaining notes are on the crystal's structure and ground state.", "The gap in r²SCAN+rVV10 is typically 20 to 30% too narrow, by our tests.", "r²SCAN+rVV10 can choose the wrong magnetic order, or give one to a crystal that really has none."], "caution": "Some of these results are doubtful; see the notes after them.", "structure": {"cell": {"a": 3.906, "c": 7.246}, "sites": [["Gd", "1a", 0, 0, 0], ["Gd", "1b", 0.5, 0.5, 0.3192], ["O", "2c", 0.5, 0, 0.1623], ["Br", "1a", 0, 0, 0.5351], ["Cl", "1b", 0.5, 0.5, 0.8181]], "relaxed_in": "r²SCAN+rVV10", "starting_structure": "a calculated one from the Open Quantum Materials Database"}, "values": {"anisotropy_constant_MJ_per_m3": -0.14, "anisotropy_energy_meV_per_magnetic_atom": -0.047, "easy_plane_at_right_angles_to": "c", "direction_is_clear_of_the_known_error": false, "orbital_moments_μB": {"spins along c": {"Gd1": 0.017, "Gd2": 0.018}, "spins along a": {"Gd1": 0.015, "Gd2": 0.015}}}, "ground_state": {"method": "r²SCAN+rVV10", "program": "dft", "energy_above_hull_meV_per_atom": 9, "magnetic_order": "ferrimagnetic", "kind_of_order_is_decided_in_this_method": false}, "notes_on_the_results": {"notes": ["In the calculated order, spins are opposed in all of the Gd1–Gd2 pairs at 3.60 Å and in none of the Gd1–Gd1 pairs at 3.91 Å. An element's sites are numbered as they come in the structure. The real crystal's pattern can be another.", "Spin–orbit coupling is added to the collinear state by second variation, and then self-consistently. In r²SCAN the spin moments within atomic spheres are Gd1 6.85, Gd2 −6.84 μB. Without spin–orbit coupling, and on a rough k-mesh, the gap is about 4.3 eV. With the coupling, the narrowest in the self-consistent runs is 4.13 eV.", "The spins come out lying in the plane at right angles to c. Along c they cost 0.047 meV per magnetic atom more, so K = −0.137 MJ/m³, to within about 0.013 from the k-points and their smearing. K is less than semilocal functionals can miss by for half-filled f shells, so which direction is easier isn't settled.", "In meV per magnetic atom, the energy along a less that along c is made of +0.173 from spin–orbit coupling in second variation, −0.006 from making it self-consistent and −0.215 from the dipolar fields between the atoms (without a sample's shape). Half the change in each element's spin–orbit energy is Gd +0.126, O +0.007, Br +0.006, Cl +0.003. That splits what two elements cause together equally between them, and would add up to the first part if second order were exact.", "Orbital moments are means over a site's atoms, projected on orthogonalised (Löwdin) atomic orbitals, in second variation, and positive where parallel to the atom's spin.", "The dipolar part is summed over the spin density of the run without spin–orbit coupling. It leaves out each atom's field on itself, taking an atom to be all the points that lie nearest to it. With touching spheres as the atoms, it would be −0.214 meV per magnetic atom, in place of −0.215.", "In its projected form, r²SCAN sees the spin density only along the direction that is being tested, so a tilt of the spins away from that direction has no exchange field.", "The finest k-mesh has 576 points, with a smearing of 0.05 eV. The directions are compared by their free energies at that smearing. The PAW data and the cutoff, of 594 eV, are the defaults of the DFT code.", "The remaining notes are on the crystal's structure and ground state.", "The crystal's strongest bonds, judged by their lengths, formed layers before its relaxation, and now form a three-dimensional network.", "Its opposed Gd moments are equal, as in an antiferromagnet, and it counts as ferrimagnetic only because no symmetry relates their sites."]}, "run_times": {"this_property": ["r²SCAN single point (6 atoms, 72 k-points, spin-polarised): 11 s on 8 vCPUs (Intel Xeon).", "NumPy and SciPy, dipolar sum over the spin density: 3 s on 8 vCPUs (Intel Xeon).", "r²SCAN single point with force-theorem magnetic anisotropy, continued from the converged state (6 atoms, 72 k-points, 576-point k-mesh for the non-self-consistent bands, spin-polarised): 71 s on 8 vCPUs (Intel Xeon).", "r²SCAN+SOC single point, 2 runs (6 atoms, 576 k-points, non-collinear): 77 s to 2.3 min each on 8 vCPUs (Intel Xeon).", "Together these used 40 vCPU-minutes."]}}